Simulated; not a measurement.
{"formula": "K2Mo(BO3)2", "space_group": "P-1", "property": "magnetic ground state among collinear orders", "method": {"name": "r²SCAN+U (U = 2.7 eV on Mo)", "program": "dft", "known_error": "On oxides and halides with a U in our tests, it told rightly whether a magnet has a net moment or is an antiferromagnet in 158 of 184, missed measured ordered moments by 0.3 μB on average, and gave an order to 10 of 11 that really have none. Its competing phases and elements may have used any of our builds. Put on one zero, their energies agreed within 0.13 meV per atom in nine of ten, but about one magnetic run in fifty ended in another state."}, "notes": ["The moments are spins alone, and a site's is that within a sphere whose radius is about 0.4 of its atom's shortest bond. That holds only a third to three quarters of a 4d or 5d ion's spin.", "The crystal's structure is within 0.1 Å of space group C2/m.", "The gap in r²SCAN+U may be too narrow, but a U on Mo or W can also open a gap in a crystal that is really a metal.", "With a U, an order of the d orbitals can distort a crystal far more than it really does."], "caution": "Some of these results are doubtful; see the notes after them.", "structure": {"cell": {"a": 5.183, "b": 5.229, "c": 6.447, "alpha": 67.21, "beta": 66.63, "gamma": 60.54}, "sites": [["K", "2i", 0.2098, 0.205, 0.3734], ["Mo", "1a", 0, 0, 0], ["B", "2i", 0.3977, 0.4103, 0.7984], ["O", "2i", 0.2443, 0.2527, 0.8045], ["O", "2i", 0.2587, 0.717, 0.7701], ["O", "2i", 0.2963, 0.7445, 0.2022]], "relaxed_in": "r²SCAN+U (U = 2.7 eV on Mo)", "starting_structure": "a calculated one from the Alexandria database"}, "values": {"magnetic_order": "antiferromagnetic", "kind_of_order_is_decided_in_this_method": true, "net_moment_μB_per_formula_unit": 0.0, "site_moments_μB": {"Mo": [1.13, -1.13]}, "list_of_orders": [{"order": "the ground state's order (spins opposed in half of the Mo–Mo pairs at 5.20 Å and all at 6.45 Å)", "energy_meV_per_magnetic_atom": -6.0}, {"order": "spins opposed in half of the Mo–Mo pairs at 5.20 Å and none at 6.45 Å", "energy_meV_per_magnetic_atom": -5.6}, {"order": "spins opposed in none of the Mo–Mo pairs at 5.20 Å and all at 6.45 Å", "energy_meV_per_magnetic_atom": -0.5}, {"order": "parallel spins", "energy_meV_per_magnetic_atom": 0}, {"order": "spins opposed in all of the Mo–Mo pairs at 5.20 Å and all at 6.45 Å", "energy_meV_per_magnetic_atom": 5.6}]}, "ground_state": {"method": "r²SCAN+U", "program": "dft", "energy_above_hull_meV_per_atom": 22}, "notes_on_the_results": {"notes": ["By their coarse meshes of k-points, the list's energies can be several meV off.", "The crystal's relaxation began in space group C2/m with 11 atoms in the primitive cell, and didn't keep that symmetry.", "Spins are opposed in all of the Mo–Mo pairs at 5.18 Å and in none at 5.23 Å. The spins form alternating (101) layers, 4.0 Å apart.", "This is the lowest state found from seven collinear starts. The list's distances and energies, per Mo, are from rougher runs with fewer k-points, on the structure to which parallel spins first relaxed. With the two compared states relaxed and with the full k-points, this state lies 7.3 meV per Mo below parallel spins. The list leaves out further states, from +5.7 up.", "Parallel spins gain 7.6 meV per Mo by a distortion that changes the crystal's symmetry, to which an opposed order led, and the comparison allows for that.", "The electrons with a U may settle in several states, and this is the lowest that a search found in this cell. The orbitals with a U have less symmetry than the starting structure, and the atoms were free to follow."]}}